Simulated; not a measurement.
{"formula": "Hf2O(PO4)2", "space_group": "Cmce", "property": "Seebeck coefficient against doping and temperature", "of": {"carriers": "electrons"}, "method": {"name": "Boltzmann equation at a constant relaxation time, on HSE06's bands with spin–orbit coupling, as our own script fitted them to its levels and r²SCAN's", "program": "The DFT code and BoltzTraP2 26.3.1", "known_error": "In our only tests with gaps over 1 eV in r²SCAN, on three oxides and TiCoSb, whose gaps reach 2.2 eV, it fell short of all 14 measured coefficients, typically by a third. Our checks add no k-points between the lines that a note describes, so a value can occasionally be off by several times what they show, above all where many bands cross near an edge, as in a supercell."}, "notes": ["Each mass is that of one parabolic band with as many electrons and the same conductivity or Seebeck coefficient.", "While one sign of carrier conducts, the coefficient depends on how the relaxation time changes with energy, and not on its length. The second set of values has scattering in proportion to the density of states, which in doped crystals missed measurements by more, nearly always falling short, and sometimes had the wrong sign.", "The highest power factor is sought among the dopings of 10¹⁷ to 10²¹ per cm³ that give the coefficient the carriers' own sign, and leave the Fermi level within 0.5 eV of the gap.", "Doping only moves the Fermi level in the static crystal's bands, which is crude at 10²¹ per cm³. Phonon drag and polarons are left out, and whether the crystal can be so doped or so heated isn't calculated.", "The remaining notes are on the crystal's structure and ground state.", "The gap in r²SCAN is typically 20 to 30% too narrow, by our tests."], "caution": "Some of these results are doubtful; see the notes after them.", "structure": {"cell": {"a": 6.61, "b": 8.661, "c": 11.864}, "sites": [["Hf", "8f", 0, 0.2059, 0.0621], ["P", "8f", 0, 0.1066, 0.3527], ["O", "4a", 0, 0, 0], ["O", "8f", 0, 0.0639, 0.6229], ["O", "8f", 0, 0.1383, 0.228], ["O", "16g", 0.1761, 0.1913, 0.415]], "relaxed_in": "r²SCAN", "starting_structure": "a calculated one from the Materials Cloud three-dimensional crystals database, as copied in the data set Massive Atomic Diversity"}, "values": {"net_doping_per_cm3": [1e+18, 1e+19, 1e+20, 1e+21], "seebeck_coefficient_microvolt_per_K": {"300 K": [-685, -487, -290, -99], "600 K": [-740, -541, -343, -143], "900 K": [-763, -564, -366, -164]}, "seebeck_coefficient_with_scattering_by_density_of_states_microvolt_per_K": {"300 K": [-658, -460, -266, -85], "600 K": [-718, -520, -321, -121], "900 K": [-742, -544, -345, -142]}, "seebeck_coefficient_by_axis_microvolt_per_K": {"a": {"300 K": [-685, -487, -289, -102], "600 K": [-744, -546, -347, -149], "900 K": [-768, -570, -371, -170]}, "b": {"300 K": [-687, -488, -290, -97], "600 K": [-736, -537, -338, -136], "900 K": [-757, -558, -359, -156]}, "c": {"300 K": [null, null, null, null], "600 K": [null, null, null, null], "900 K": [null, null, null, null]}}, "conductivity_over_relaxation_time_1e18_per_ohm_m_s": {"300 K": [0.016, 0.16, 1.6, 15], "600 K": [0.014, 0.14, 1.4, 13], "900 K": [0.011, 0.11, 1.1, 10]}, "conductivity_over_relaxation_time_by_axis_1e18_per_ohm_m_s": {"a": {"300 K": [0.022, 0.22, 2.2, 21], "600 K": [0.02, 0.2, 2.0, 18], "900 K": [0.016, 0.16, 1.6, 15]}, "b": {"300 K": [0.026, 0.26, 2.6, 24], "600 K": [0.022, 0.22, 2.2, 20], "900 K": [0.017, 0.17, 1.7, 15]}, "c": {"300 K": [null, null, null, null], "600 K": [null, null, null, null], "900 K": [null, null, null, null]}}, "fermi_level_above_the_conduction_band_bottom_eV": {"300 K": [-0.14, -0.08, -0.02, 0.07], "600 K": [-0.34, -0.22, -0.1, 0.05], "900 K": [-0.55, -0.37, -0.19, 0.01]}, "conductivity_mass_in_electron_masses": {"300 K": [1.8, 1.8, 1.8, 1.9], "600 K": [2.0, 2.0, 2.0, 2.2], "900 K": [2.5, 2.5, 2.5, 2.8]}, "seebeck_mass_in_electron_masses": {"300 K": [4.4, 4.4, 4.3, 3.6], "600 K": [3.4, 3.4, 3.3, 2.9], "900 K": [2.7, 2.7, 2.7, 2.3]}, "highest_power_factor_over_relaxation_time_1e10_W_per_m_K2_s": {"300 K": 19, "600 K": 28, "900 K": 28}, "doping_at_that_power_factor_per_cm3": {"300 K": 4e+20, "600 K": 6e+20, "900 K": 7e+20}, "seebeck_coefficient_at_that_power_factor_microvolt_per_K": {"300 K": -170, "600 K": -187, "900 K": -195}, "gap_of_these_bands_eV": 6.71}, "ground_state": {"method": "r²SCAN", "program": "dft", "energy_above_hull_meV_per_atom": 5, "magnetic_order": "none"}, "notes_on_the_results": {"notes": ["The bands are r²SCAN's, corrected by a fit to HSE06's own levels at 37 k-points. Near the edges the fit misses a point that is left out of it by about 3 meV, on average.", "The bands have a gap of 6.71 eV, against a gap of 5.52 eV in r²SCAN with spin–orbit coupling.", "Within 0.3 eV of their bottom, the conduction bands have minima at the zone-boundary point k = (0.5, 0.5, 0.5) (2 valleys), at the zone-boundary point k = (0.5, 0.5, 0) (2 valleys, 0.02 eV higher) and at the zone-boundary point k = (0, 1, 0) (one valley, 0.24 eV higher). Here k is in the reciprocal axes of the conventional cell. Valleys with a barrier of under 15 meV between them count as one. Where two bands cross, the interpolation can make the crossing look like a valley.", "The sums count the calculated bands' states within 1.2 eV of the band edges, with BoltzTraP2's limit on the Fermi function's argument (fd._FD_XMAX) set to 60. For the second set, our script finds the mean squared velocity at each energy in bins of 0.005 meV, on up to eight randomly shifted k-meshes.", "BoltzTraP2 interpolated the bands from 280 k-points that symmetry leaves distinct, and misses further points near the edges by about 1 meV. The crystal's lattice planes lie up to 11.9 Å apart, so each k-point near a band edge was put on a line of 12 across the zone, at right angles to those planes. As a check, the sums were repeated with lines of half as many, and with a Fourier series that is smoother from one line to the next, each time with other random shifts. That changes the given tables of Seebeck coefficients and conductivities by 5% or less, with a coefficient's size taken as at least 86 μV/K and at most 500. The values along an axis are null wherever it conducts under 2% as well as the best, since the fit's errors of a few meV can exceed the bands' own dispersion along it.", "The values without an axis are for grains of all orientations side by side. It can conduct under 5% as well along c as it does at best, so the coefficient there is of little use.", "The remaining notes are on the crystal's structure and ground state.", "The crystal lies 5 meV per atom above another structure of this formula, one from the Materials Project in space group C2/m."]}, "run_times": {"this_property": ["r²SCAN+SOC single point with band energies, 5 runs (26 atoms, 30 k-points): from 20 s (bands at 5 k-points) to 43 s (bands at 50 k-points) on 16 vCPUs (AMD EPYC), summing to 2.8 min.", "Gaussian-process model of a hybrid's correction to the bands, 3 runs: 1 to 2 s each on 4 vCPUs (AMD EPYC), summing to 4 s.", "HSE06+SOC single point with band energies, 5 runs (26 atoms, 16 k-points, bands at 6 k-points, light settings): 88 s to 2.1 min each on 32 vCPUs (AMD EPYC), summing to 8.6 min.", "r²SCAN+SOC single point with band energies, 3 runs (26 atoms, 30 k-points, bands at 63 k-points): 58 s to 5.1 min each on 16 vCPUs (Intel Xeon), summing to 8.4 min.", "BoltzTraP2, band interpolation and Boltzmann transport, 3 runs (26 atoms, 19 bands): from 20 s (147 irreducible k-points) to 26 s (280 irreducible k-points) on 4 vCPUs (AMD EPYC), summing to 68 s.", "BoltzTraP2, band interpolation and search for valleys (26 atoms, 19 bands, 97 irreducible k-points): 2 s on 4 vCPUs (AMD EPYC).", "Together these used 7.7 vCPU-hours."]}}